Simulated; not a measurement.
{"formula": "V2O5", "space_group": "Pmmn", "property": "point defect", "of": {"defect": "interstitial Li"}, "method": {"name": "HSE06 supercell at one k-point, with the atoms relaxed from where r²SCAN+rVV10 left them after a search in PBEsol, and corrected for its size, with r²SCAN+rVV10's changes of energy in a larger supercell of 224 atoms", "program": "VASP 6.6.1, with our DFT code for the band gap and the permittivities, and pydefect 0.10.1 for the correction", "known_error": "This sort of defect wasn't checked systematically, but donors' levels deeper than 0.1 eV were 0.3 eV from measured ones on average, and anion vacancies' 0.5 eV; those tests had no larger supercell and no relaxation in the hybrid."}, "notes": ["Charges from +1 to −1 were calculated, in a supercell of 112 atoms whose images lie 11.0 Å apart. There, at one mean-value k-point, away from Γ, VASP relaxed nine defect structures with PBEsol, and then, with r²SCAN+rVV10, the best at each charge that the defect held. A relaxation stops, often at its first step in the second functional, once it is predicted to gain under 4 meV more in the first or 8 meV in the second, and that gain is counted. One that runs out of steps may have up to 50 meV left. The size correction (after Kumagai and Oba) uses a static permittivity of 5 to 27 by axis.", "Only its likeliest places were calculated, so a lower one may have been missed. Only the nearest neighbours are listed, so longer bonds may be left out.", "In such a compound of V, HSE06's gap may be too wide as well as too narrow, and the levels' depths err with it.", "The remaining notes are on the crystal's structure and ground state.", "A real form can lie above another if it is made at high pressure or temperature. DFT can also misrank two forms, as r²SCAN puts rutile above anatase, and hcp Co above bcc.", "In our tests on thirteen oxides of pentavalent V, the gap in r²SCAN was from 13% narrower than the measured one to 30% wider, and more often wider."], "caution": "The crystal's structure or ground state is in some doubt; see the notes after the results.", "structure": {"origin_choice": 2, "cell": {"a": 3.535, "b": 11.564, "c": 4.222}, "sites": [["V", "4e", 0.25, 0.1018, 0.1118], ["O", "2a", 0.25, 0.25, 1.0064], ["O", "4e", 0.25, 0.1032, 0.4852], ["O", "4e", 0.25, 0.5687, 0.9962]], "relaxed_in": "r²SCAN+rVV10", "starting_structure": "a calculated one from the Materials Project"}, "values": {"host_band_gap_eV": 3.38, "stable_charges": [1, 0], "further_charges_may_be_stable": true, "transition_levels": [{"charges": "+1/0", "above_valence_band_eV": 2.58, "below_conduction_band_eV": 0.8}], "capture_of_a_carrier": {"charge_before": 0, "captures": "hole", "zero_phonon_line_eV": 2.58, "relaxation_energy_eV": 0.83, "mean_phonon_energy_meV": 90, "huang_rhys_factor": 9.2, "classical_barrier_to_nonradiative_capture_eV": 0.93, "emission_peak_if_radiative_eV": 1.75, "emission_width_at_300_K_eV": 0.66}}, "ground_state": {"method": "r²SCAN+rVV10", "program": "our DFT code", "energy_above_hull_meV_per_atom": 13, "magnetic_order": "none"}, "notes_on_the_results": {"notes": ["VASP then relaxed the perfect cell and two of the defect's structures in HSE06, on the same lattice but without dispersion forces. The perfect cell's atoms moved by up to 0.04 Å, which gained 0.68 eV, and the defect's structures were given the same moves beforehand. The valence-band top is the perfect cell's highest level, moved by r²SCAN's step from its k-point to the true top. The gap of 3.38 eV is HSE06's by our DFT code on r²SCAN's structure, plus the 0.12 eV by which relaxing widened it at the cell's k-point.", "With r²SCAN+rVV10, VASP also relaxed the states that are stable or nearly so in a larger supercell, of 224 atoms whose images lie 14.3 Å apart, and corrected them likewise. That changed their energies by +0.01 eV at +1 and −0.01 eV at 0. HSE06 wasn't run in that cell, and its energies at those charges are given the same changes.", "As the Fermi level rises through the gap, the defect's charge goes from +1 to 0. (+1/0) lies 2.58 eV above the valence-band top and 0.80 eV below the conduction-band bottom. No negative state was found to be stable in the gap (but no starting structure put a second electron into the first one's distortion).", "Counting from the valence-band top, the study from r²SCAN+rVV10's energies, in HSE06's gap of 3.26 eV on r²SCAN's structure, has (+1/0) at 2.83 eV. That study's energy at a charge of 0 isn't plain r²SCAN's, whose self-interaction tends to spread a carrier. The trapped electron's energy is taken from its orbital, as calculated in the same structure without that carrier.", "At a charge of +1, it has 8 O at 2.16 to 2.59 Å. At a charge of 0, with one unpaired electron and 73% of the atoms' spin on one V, it has 8 O at 2.13 to 2.55 Å.", "The defect's own relaxation in HSE06 gained 0.02 eV at +1 and 0.18 eV at 0. With self-interaction taken out, the study in r²SCAN traps an electron 0.43 eV from the conduction-band bottom, at a charge of 0. Methods can differ by half an eV or more on such a carrier, even on one structure.", "At a charge of 0 the defect can capture a hole from the valence-band top, which frees 2.58 eV. The atoms then move, by 1.9 amu^½ Å in mass-weighted distance, and give 0.83 eV to phonons, so the emission peaks at 1.75 eV. Of that relaxation, 0.22 eV is the correction for the cell's size, mostly for the ions' polarisation beyond it. The motion and its forces are only those within the cell. By the forces that set off that motion, the phonons' mean energy is 90 meV, and so the Huang–Rhys factor is 9.2. That makes the band 0.64 eV wide at half its height in the cold, and 0.66 eV at 300 K. The two states' parabolas cross 0.93 eV up, which is the classical barrier to capture without light. Any error in HSE06's gap passes into these energies. Stiff modes rule the phonons' mean energy, so the Huang–Rhys factor is a lower bound. In our one test, HSE06 put the emission of C in GaN 0.6 eV too low.", "The remaining notes are on the crystal's structure and ground state.", "The crystal's relaxation moved far from the starting structure.", "The crystal lies 13 meV per atom above another structure of this formula, one from our own calculations in space group P4/n."]}, "run_times": {"this_property": ["Our DFT code, r²SCAN single point, 2 runs (14 atoms): 8 s (48 k-points) and 14 s (224 k-points) on 4 vCPUs (AMD EPYC).", "Our DFT code, r²SCAN single point with band energies (14 atoms, 48 k-points, bands at 97 k-points): 6 s on 16 vCPUs (AMD EPYC).", "Our DFT code, r²SCAN single point with band energies, 3 runs (14 atoms): from 8 s (48 k-points, bands at 8 k-points) to 13 s (120 k-points, bands at 4 k-points) on 4 vCPUs (AMD EPYC), summing to 31 s.", "Our DFT code, HSE06 single point with band energies (14 atoms, 64 k-points, bands at 3 k-points): 50 s on 16 vCPUs (AMD EPYC).", "Our DFT code, r²SCAN DFPT Γ-point phonons, permittivity and Born charges with their ground state (14 atoms, 100 k-points, further k-points of its own for the field's response): 26 s on 16 vCPUs (AMD EPYC).", "pydefect, finite-size charge corrections, 21 runs: 2 to 8 s each on 4 vCPUs, summing to 74 s.", "Its runs, timed or not, include those on the perfect crystal, and the semilocal search for the defect's structures."]}}